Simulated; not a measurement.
{"formula": "La2Ir4SnSi3", "space_group": "P-4m2", "property": "Mössbauer parameters", "of": {"nucleus": "193Ir"}, "method": {"name": "r²SCAN", "program": "dft", "known_error": "These runs use's own PAW data, which differ from the ground state's."}, "notes": ["Spin–orbit coupling is left out, which can move the gradients at and beside Ir and Sn. In our tests it moved some heavy elements' by next to nothing, and Bi's in Bi₂Se₃ by over half."], "structure": {"cell": {"a": 4.25, "c": 10.271}, "sites": [["La", "2g", 0, 0.5, 0.2472], ["Ir", "1a", 0, 0, 0], ["Ir", "1b", 0.5, 0.5, 0], ["Ir", "2g", 0, 0.5, 0.6448], ["Sn", "1c", 0.5, 0.5, 0.5], ["Si", "1d", 0, 0, 0.5], ["Si", "2g", 0, 0.5, 0.8778]], "relaxed_in": "r²SCAN", "starting_structure": "a calculated one from the Alexandria database"}, "values": {"sites": {"Ir1": {"isomer_shift_mm_per_s": -0.04, "quadrupole_splitting_mm_per_s": 1.14, "Vzz_1e21_V_per_m2": 7.38, "asymmetry": 0, "Vzz_axis": "along c"}, "Ir2": {"isomer_shift_mm_per_s": -0.03, "quadrupole_splitting_mm_per_s": 1.14, "Vzz_1e21_V_per_m2": 7.4, "asymmetry": 0, "Vzz_axis": "along c"}, "Ir3": {"isomer_shift_mm_per_s": 0.93, "quadrupole_splitting_mm_per_s": -1.39, "Vzz_1e21_V_per_m2": -8.49, "asymmetry": 0.62, "Vzz_axis": "along c (towards a neighbouring Si)"}}, "mean_isomer_shift_mm_per_s": 0.44}, "ground_state": {"method": "r²SCAN", "program": "dft", "energy_above_hull_meV_per_atom": 58, "magnetic_order": "none"}, "notes_on_the_results": {"notes": ["The parameters are for atoms at rest. Velocities are for the γ ray of 73 keV. The splitting has the sign of eQVzz, for the ground level's tabulated quadrupole moment Q of +751 mb (Stone, IAEA, INDC(NDS)-0833, 2021). A site's number counts its element's sites in the structure's order.", "By Löwdin's projections in the DFT code, Ir1's d orbitals hold 8.08 electrons, and dxy + dx²−y² − (dxz + dyz)/2 − dz² is −0.25, with z along the axis of Vzz; Ir2's d orbitals hold 8.08 electrons, and dxy + dx²−y² − (dxz + dyz)/2 − dz² is −0.23, with z along the axis of Vzz; Ir3's d orbitals hold 8.15 electrons, and dxy + dx²−y² − (dxz + dyz)/2 − dz² is +0.01, with z along the axis of Vzz. These counts move charge from anions to cations, so they compare only between sites with like neighbours, and to about 0.03 electron. A positive imbalance makes Vzz more positive, but uneven p orbitals, which aren't counted, often outweigh it.", "The isomer shift is against Ir metal, from the density at the nucleus by a straight line that is fitted to the measured shifts of 7 sites. So few sites make the known error itself unsure, and five of them are complex ions, which we calculated in salts of our own choice."]}, "run_times": {"this_property": ["r²SCAN single point with electric field gradients (10 atoms, 2,250 k-points): 2.3 min on 4 vCPUs (Intel Xeon).", "r²SCAN single point with electric field gradients on a coarser k-mesh as a check (10 atoms, 968 k-points): 1.7 min on 4 vCPUs (Intel Xeon).", "r²SCAN single point (10 atoms, 486 k-points): 37 s on 4 vCPUs (AMD EPYC).", "Together these used 19 vCPU-minutes."]}}